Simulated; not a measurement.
{"compound": "Co(C8H8)(C5H5)", "formula": "C13H13Co", "g_per_mol": 228.2, "ligands_with_charges_guessed_from_their_bond_lengths": {"C8H8": "C1=CC=CC=CC=C1, bound by 4 C", "C5H5": "c1cc[cH-]c1, bound by 5 C"}, "crystal": "The start is a measured structure (at 203 K, Hubert Wadepohl et al., 1998, doi:10.1107/S0108270198002078; COD 2007533). As it's used here, it's in P2_1/c and is made of molecules, with 4 C13H13Co in a primitive cell.", "method": "Plane-wave PAW DFT in VASP 6.6.1, at 520 eV, without spin–orbit coupling. rev-vdW-DF2 relaxed the crystal, with its cell and in its starting symmetry unless a mode at Γ proved clearly unstable, and the free molecule. r²SCAN-D4, r²SCAN+rVV10 and, in all but the dearest crystals, PBE0-D4 are single points on those structures. The compound is taken to stay this crystal and to evaporate whole: melting, other crystal forms, the loss of a ligand and decomposition weren't calculated, so a value doesn't show that it can be sublimed. Each molecule is in a cube that keeps it over 9 Å from its images, with a dipole correction. The crystal's k-mesh is 2×2×2 for its energies, in a primitive cell of 7.3×11.0×12.1 Å, and repeats over at least 10.5 Å for its relaxation. PBE0's exact exchange is cut off at 7 Å in both phases. No larger or smaller molecule was tried in the vapour. Its vibrations weren't calculated, so it has no vapour pressure, and the crystal's stability is untested.", "known_errors": ["In a check against measurements, rev-vdW-DF2 met our marks for enthalpies and temperatures, but missed our mark for changes between like compounds. They're mostly halides, carbonyls, cyclopentadienyls and β-diketonates, with no amide or alkoxide. Some vibrations, single points and gases' shapes were redone after its first scores.", "On 69 measured crystals the enthalpy's mean error was 13% in rev-vdW-DF2, 13% in r²SCAN-D4, 19% in r²SCAN+rVV10 and 11% in PBE0-D4, with biases of +8%, +3%, +17% and +3%. Part of that is the measurements', as two of one compound differ by 13% on average, in the 39 that have several. In rev-vdW-DF2 the change between 92 like pairs was off by 14 kJ/mol (81% of its mean size), with the right sign in 40 of the 53 changes of 10 kJ/mol or more.", "On 29, the kelvins at which a measured pressure is reached were off by 8%, 12%, 8% and 12%, in that order of methods, and the pressures by a mean 1.0, 1.6, 1.0 and 1.7 powers of ten. For the 16 metal-organics, hypothetical packings included, log10 of the calculated pressure over the measured one averaged +1.2, +1.9, +0.1 and +2.4, and 9 M(acac)3's entropies of sublimation were 12 to 20% too high, which r²SCAN+rVV10's high enthalpies offset.", "Hypothetical packings were off by 24% in 25 enthalpies and 15% in 6 temperatures, in rev-vdW-DF2. The worst temperature, ZrBr4's, was off by -44%.", "A second DFT program, our DFT code, repeated 44 early crystals' static energies on the same structures. It differed by a mean 1.5% in r²SCAN+rVV10, but was always lower in rev-vdW-DF2: by 4 to 7% for compounds with carbon, and by up to 18% for halides.", "In small crystals, 680 eV (six tested) or finer grids (five) moved the static energies by 0.6% at most. Another 3 Å on the least vacuum and the mesh's least repeat (eleven) moved them by up to 0.3%, or 2% in SbI3. A larger cell for the vibrations moved six crystals' entropies by up to 1.6%, and their lowest optical modes by up to 7%, but in 39 whose first cell had forces of over 0.04 eV/Å it moved the entropy by up to 6%, and in 17 of those a low mode by 10 to 58%. ", "For a random 30 early molecules of over 35 atoms, a longer search of the gas's shapes, from another seed, gained at most 0.6 kJ/mol (0.3% of the static energy). "], "spin": {"net_unpaired_electrons": "0", "about": "No other spin of the crystal's own molecule was calculated."}, "sublimation": [{"change": "Co(C8H8)(C5H5), crystal → Co(C8H8)(C5H5), gas", "static_energy_kJ_per_mol": {"rev-vdW-DF2": 97.5, "r²SCAN-D4": 90.5, "r²SCAN+rVV10": 102.6, "PBE0-D4": 88.4, "range": "14.2 kJ/mol, 15% of their mean size"}, "enthalpy_at_298_K_kJ_per_mol_guessed_as_2RT_less": {"rev-vdW-DF2": 92.5, "r²SCAN-D4": 85.6, "r²SCAN+rVV10": 97.6, "PBE0-D4": 83.5, "range": "14.1 kJ/mol, 16% of their mean size"}}], "parts_of_the_first_static_energy_kJ_per_mol": {"parting_the_rigid_molecules_in_rev-vdW-DF2": 98.3, "their_relaxing_in_the_gas_in_rev-vdW-DF2": -0.8, "the_D4_term_of_r²SCAN-D4": 57.7, "the_D4_term_of_PBE0-D4": 95.1}, "in_rev-vdW-DF2": {"mean_bonds_Å": {"measured": {"Co–C": 2.062}, "relaxed_crystal": {"Co–C": 2.049}, "gas": {"Co–C": 2.048}}, "crystal": {"density_g_per_cm3": 1.585, "short_contacts_between_molecules_Å": {"C···H": 2.59, "H···H": 2.14, "C···C": 3.46, "Co···C": 4.18}, "space_group": "P2_1/c", "hall_symbol": "-P 2ybc", "cell_Å_and_degrees": [12.063, 7.334, 11.036, 90.0, 101.727, 90.0], "fractional_sites": "Co 0.2135 0.1856 0.7097; C 0.3507 0.0020 0.5625; C 0.4344 0.0659 0.8319; C 0.2813 0.8710 0.5870; C 0.3664 0.9323 0.8557; C 0.3423 0.1845 0.6188; C 0.3826 0.2153 0.7489; C 0.2024 0.9193 0.6693; C 0.2438 0.9476 0.7994; C 0.1827 0.4584 0.7368; C 0.1382 0.3515 0.8235; C 0.1262 0.4074 0.6133; C 0.0581 0.2280 0.7531; C 0.0485 0.2663 0.6233; H 0.4131 0.9789 0.5042; H 0.5260 0.0660 0.8687; H 0.2830 0.7313 0.5518; H 0.3990 0.8130 0.9118; H 0.3414 0.3021 0.5567; H 0.4102 0.3541 0.7774; H 0.1142 0.8735 0.6411; H 0.1837 0.9195 0.8600; H 0.2483 0.5620 0.7596; H 0.1627 0.3597 0.9238; H 0.1429 0.4643 0.5277; H 0.0115 0.1219 0.7905; H 0.9939 0.1946 0.5475"}, "gas": {"Co(C8H8)(C5H5)": {"search": "The learned potential OrbMol-v2 relaxed 16 shaken starts, with any groups turned, and no other isomer tried. DFT relaxed the shape that it has in the crystal's start, and the potential's lowest. They ended within 0.3 kJ/mol. One ring was then turned halfway to its next atom and it was relaxed again, which gained under 0.3 kJ/mol, if anything.", "ligand_atoms_at_bonding_distance": "Co has 9 C", "dipole_D": 0.85, "structure_Å": "Co 0.021 -0.356 0.037; C 0.466 1.911 -1.671; C -1.703 1.920 0.376; C 1.378 2.065 -0.706; C -0.792 2.074 1.341; C -0.481 0.773 -1.542; C -1.525 0.778 -0.556; C 1.364 1.086 0.411; C 0.319 1.090 1.396; C -0.880 -2.150 -0.411; C -0.717 -2.043 1.004; C 0.420 -2.129 -1.032; C 0.682 -1.886 1.243; C 1.381 -1.966 -0.014; H 0.377 2.604 -2.517; H -2.541 2.612 0.237; H 2.095 2.895 -0.697; H -0.822 2.903 2.057; H -0.650 0.171 -2.445; H -2.421 0.183 -0.774; H 2.336 0.677 0.717; H 0.565 0.688 2.388; H -1.828 -2.235 -0.939; H -1.507 -2.048 1.750; H 0.616 -2.186 -2.100; H 1.149 -1.731 2.214; H 2.456 -1.874 -0.152"}}}, "run_times": ["r²SCAN single point on a molecule, to choose its spin, in VASP (27 atoms): 44 s on 16 vCPUs (AMD EPYC).", "rev-vdW-DF2 relaxation of a crystal and its cell in VASP (108 atoms): 735 s on 16 vCPUs (AMD EPYC).", "single points on a crystal, up to r²SCAN+rVV10, in VASP (108 atoms): 276 s on 16 vCPUs (AMD EPYC).", "single points on a crystal, up to PBE0, in VASP (108 atoms): 7,316 s on 16 vCPUs (AMD EPYC).", "rev-vdW-DF2 single point on a molecule in its crystal's shape, in VASP (27 atoms): 88 s on 16 vCPUs (AMD EPYC).", "a search of a molecule's shapes, with the learned potential OrbMol-v2 (27 atoms): 26 s on 8 vCPUs (Intel Xeon).", "rev-vdW-DF2 relaxation of a molecule in VASP, 3 runs (27 atoms): 403 to 536 s each on 16 vCPUs (AMD EPYC, Intel Xeon).", "single points on a molecule, up to r²SCAN+rVV10, in VASP (27 atoms): 243 s on 16 vCPUs (AMD EPYC).", "single points on a molecule, up to PBE0, in VASP (27 atoms): 593 s on 16 vCPUs (AMD EPYC)."]}